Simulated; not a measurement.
{"formula": "Ba2Nb5O9", "space_group": "P4/mmm", "property": "core-level shift in X-ray photoemission", "of": {"line": "Nb 3d", "reference": "niobium, in space group 229"}, "method": {"name": "r²SCAN without spin–orbit coupling, with a core electron lifted to the Fermi level on one atom in a supercell of 64 atoms, and the valence electrons relaxed (ΔSCF). Our own script subtracts the reference crystal's result", "program": "VASP 6.6.1", "known_error": "In our tests on 43 lines of metals it missed the measured shifts by 0.3 eV on average, and Pd's and Pt's in intermetallics were about 0.6 too high."}, "notes": ["The sites of Nb are numbered as the structure lists them, and a value without a site is the mean over its atoms.", "A positive shift is a higher binding energy than the reference's. The initial-state part is from the level's depth in the ground state, and the screening part is positive where the hole is screened less well than in the reference. Satellites, vibrations and surfaces are left out.", "The level's depth is from the crystal's own cell, and the screening part from two runs of the supercell with the same settings, with the hole and without. There the hole's atom is a species of its own, and the others may have softer PAW files.", "The reference was calculated at its measured structure."], "structure": {"cell": {"a": 4.179, "c": 12.246}, "sites": [["Ba", "2g", 0, 0, 0.1681], ["Nb", "1c", 0.5, 0.5, 0], ["Nb", "2e", 0, 0.5, 0.5], ["Nb", "2h", 0.5, 0.5, 0.337], ["O", "1b", 0, 0, 0.5], ["O", "2f", 0, 0.5, 0], ["O", "2h", 0.5, 0.5, 0.1606], ["O", "4i", 0, 0.5, 0.3273]], "relaxed_in": "r²SCAN", "starting_structure": "a measured one from the Crystallography Open Database"}, "values": {"binding_energy_from_the_fermi_level_eV": 204.38, "binding_energy_shift_eV": 2.08, "initial_state_part_eV": 2.07, "screening_part_eV": 0.01, "binding_energy_from_the_fermi_level_by_site_eV": {"Nb1": 205.42, "Nb2": 204.03, "Nb3": 204.22}, "binding_energy_shift_by_site_eV": {"Nb1": 3.12, "Nb2": 1.73, "Nb3": 1.92}, "initial_state_part_by_site_eV": {"Nb1": 3.4, "Nb2": 1.46, "Nb3": 2.01}, "screening_part_by_site_eV": {"Nb1": -0.28, "Nb2": 0.27, "Nb3": -0.09}, "counted_from": "the Fermi level", "reference_counted_from": "the Fermi level"}, "ground_state": {"method": "r²SCAN", "program": "our DFT code", "energy_above_hull_meV_per_atom": 0, "magnetic_order": "none"}, "run_times": {"this_property": ["VASP, r²SCAN ground state with its core levels, 2 runs: 19 s (1 atom, 23×23×23 k-mesh) and 2.1 min (16 atoms, 392 k-points) on 16 vCPUs (AMD EPYC).", "VASP, r²SCAN ΔSCF core-level binding energy from a ground state and a core-hole run, 4 runs: from 7.2 min (27 atoms, 4×4×4 k-mesh) to 15 min (64 atoms, 36 k-points) on 16 vCPUs (AMD EPYC), summing to 45 min.", "Together these used 13 vCPU-hours.", "Its runs, timed or not, include those on its reference."]}}